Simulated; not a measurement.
{"formula": "Ta2Mo", "space_group": "Cmcm", "property": "Bader charges", "method": {"name": "r²SCAN, with Bader's analysis of the density", "program": "our DFT code", "known_error": "In our tests on over 100 crystals, our DFT code's and VASP's mean charges of an element differed by 0.01 e in the median, and by about 0.3 e at most, in perchlorates, where our DFT code's match a calculation with all the electrons."}, "notes": ["Sites are numbered by element in the order of the structure's list, and are given only where an element's atoms differ by 0.05 e or more.", "A Bader charge is not an oxidation state: in a salt it's usually smaller, and in an alloy it also counts how the atoms share the space.", "Our own script averages the atoms' charges, and gives any maximum of the density on a bond between two like atoms of a non-metal or metalloid to those atoms.", "Electrons between the atoms, as in an electride, count as an atom's unless the density has a maximum there.", "The values leave out spin–orbit coupling."], "caution": "The crystal's structure or ground state is in some doubt; see the notes after the results.", "values": {"mean_charges_e": {"Ta": 0.32, "Mo": -0.63}, "charges_of_unlike_sites_e": {"Ta1": 0.45, "Ta2": 0.18}, "mean_basin_volumes_Å3": {"Ta": 16.6, "Mo": 18.1}}, "structure": {"cell": {"a": 3.239, "b": 13.642, "c": 4.648}, "sites": [["Ta", "4c", 0, 0.0797, 0.25], ["Ta", "4c", 0, 0.7569, 0.25], ["Mo", "4c", 0, 0.416, 0.25]], "relaxed_in": "r²SCAN", "starting_structure": "a calculated one from the Alexandria database"}, "ground_state": {"method": "r²SCAN", "program": "our DFT code", "energy_above_hull_meV_per_atom": 5, "magnetic_order": "none"}, "notes_on_the_results": {"notes": ["The remaining notes are on the crystal's structure and ground state.", "The crystal lies 5 meV per atom above another structure of this formula, one from Alexandria in space group I4/mmm."]}, "run_times": {"this_property": ["Our DFT code, r²SCAN single point with Bader charges (6 atoms, 900 k-points): 44 s on 4 vCPUs (AMD EPYC)."]}}